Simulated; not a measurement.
{"formula": "Li4HfTiO6", "space_group": "C2", "property": "effective masses", "method": {"name": "r²SCAN without spin–orbit coupling or phonons, as the bare bands' conductivity masses, averaged over each edge's carriers at 300 K", "program": "The DFT code and BoltzTraP2 26.3.1", "known_error": "In our tests against HSE06 with spin–orbit coupling, r²SCAN's mean masses were 8% off for the electrons of 12 semiconductors and 13% off for the holes of nine, which were mostly too light."}, "notes": ["A carrier's mass is the harmonic mean over directions.", "The distance to the next band is the least at one k-point, among the states within 0.1 eV of the edge.", "Coordinates of k are in the reciprocal axes of the conventional cell.", "The remaining notes are on the crystal's structure and ground state.", "In a wide-gap oxide of Ti, V, Nb, Ta, Mo or W, the gap in r²SCAN is typically 0 to 15% below the measured edge of absorption, by our tests."], "structure": {"cell": {"a": 5.21, "b": 9.036, "c": 5.128, "beta": 109.54}, "sites": [["Li", "2a", 0, 0, 0], ["Li", "2a", 0, 0.3146, 0], ["Li", "2a", 0, 0.6297, 0], ["Li", "2b", 0, 0.1504, 0.5], ["Hf", "2b", 0, 0.8169, 0.5], ["Ti", "2b", 0, 0.4819, 0.5], ["O", "4c", 0.2225, 0.645, 0.7353], ["O", "4c", 0.2371, 0.4781, 0.271], ["O", "4c", 0.2409, 0.3333, 0.7295]], "relaxed_in": "r²SCAN", "starting_structure": "a calculated one from the Open Quantum Materials Database"}, "values": {"electron_mass_mₑ": 2.6, "electron_masses_by_direction_mₑ": {"at 15° from the normal to the bc plane": 2.3, "along b": 2.5, "at 15° from c": 3.4}, "electron_density_of_states_mass_mₑ": 3.5, "effective_density_of_conduction_states_at_300_K_per_cm3": 1.7e+20, "conduction_bottom_at": "zone-boundary point k = (0, 1, 0)", "distance_to_the_next_conduction_band_eV": 0.12, "hole_mass_mₑ": 2.1, "hole_masses_by_direction_mₑ": {"at 9° from the normal to the ab plane": 1.2, "at 9° from a": 3.1, "along b": 3.8}, "hole_density_of_states_mass_mₑ": 6.0, "effective_density_of_valence_states_at_300_K_per_cm3": 3.7e+20, "valence_top_at": "near k = (0.24, 0.19, −0.07)", "distance_to_the_next_valence_band_eV": 0.0}, "ground_state": {"method": "r²SCAN", "program": "dft", "energy_above_hull_meV_per_atom": 21, "magnetic_order": "none"}, "run_times": {"this_property": ["r²SCAN single point with band energies, 5 runs (12 atoms, 100 k-points): from 5 s (bands at 150 k-points) to 21 s (bands at 320 k-points) on 16 vCPUs, summing to 68 s.", "r²SCAN single point with band energies (12 atoms, 100 k-points, bands at 1 k-point): 14 s on 4 vCPUs (Intel Xeon).", "BoltzTraP2, band interpolation and Boltzmann transport (12 atoms, 7 bands, 657 irreducible k-points): 12 s on 4 vCPUs (AMD EPYC).", "Together these used 20 vCPU-minutes."]}}